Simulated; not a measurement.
{"formula": "K3Ac3NpO8", "space_group": "R-3m", "property": "effective masses", "method": {"name": "r²SCAN without spin–orbit coupling or phonons, as the bare bands' conductivity masses, averaged over each edge's carriers at 300 K", "program": "The DFT code and BoltzTraP2 26.3.1"}, "notes": ["A carrier's mass is the harmonic mean over directions.", "The distance to the next band is the least at one k-point, among the states within 0.1 eV of the edge.", "A density-of-states mass is that of one band with both spins which would hold as many carriers.", "The moments are held in their order, which a real crystal may have lost at 300 K. Another order, even of nearly the same energy, can halve or double a heavy mass.", "In reality an actinide's 5f bands are much changed by spin–orbit coupling and by correlation, which are left out, so the figures for any edge that is made of them are only a rough guide.", "Coordinates of k are in the reciprocal axes of the conventional cell.", "The remaining notes are on the crystal's structure and ground state.", "A partly filled 5f shell has several states in r²SCAN, and a calculation can end in one that is up to 0.1 eV per atom above the lowest, with another gap and another ranking of the magnetic orders.", "The ground state's moments on neptunium are the spins alone, without the orbital moments that spin–orbit coupling brings. The real moments on neptunium, and their order, may be quite different, or they may vanish.", "r²SCAN puts the filled 5f levels of neptunium too high and the empty ones too low, so the real gap may be much wider than r²SCAN's, as it was by 1.5 to 2 eV in our tests of three dioxides.", "With spin–orbit coupling a gap in r²SCAN is usually too narrow, so it needn't be nearer the real one than the gap without.", "r²SCAN can choose the wrong magnetic order, or give one to a crystal that really has none."], "caution": "Some of these results are doubtful; see the notes after them.", "structure": {"cell": {"a": 7.569, "c": 18.77}, "sites": [["K", "9d", 0.5, 0, 0.5], ["Ac", "9e", 0.5, 0, 0], ["Np", "3a", 0, 0, 0], ["O", "6c", 0, 0, 0.2679], ["O", "18h", 0.1508, 0.8492, 0.06]], "relaxed_in": "r²SCAN", "starting_structure": "a calculated one from the Alexandria database"}, "values": {"electron_mass_mₑ": 3.4, "electron_masses_by_direction_mₑ": {"in the ab plane": 3.0, "along c": 4.4}, "electron_density_of_states_mass_mₑ": 4.2, "effective_density_of_conduction_states_at_300_K_per_cm3": 2.2e+20, "conduction_bottom_at": "zone-boundary point k = (0.5, 0, 0.5)", "distance_to_the_next_conduction_band_of_its_spin_eV": 0.07, "distance_to_the_conduction_bottom_of_the_other_spin_eV": 0.17, "hole_mass_mₑ": 24, "hole_masses_by_direction_mₑ": {"in the ab plane": 28, "along c": 20}, "hole_density_of_states_mass_mₑ": 16, "effective_density_of_valence_states_at_300_K_per_cm3": 1.6e+21, "valence_top_at": "near k = (0.24, 0.18, 0.02)", "distance_to_the_next_valence_band_of_its_spin_eV": 0.0, "distance_to_the_valence_top_of_the_other_spin_eV": 2.32}, "ground_state": {"method": "r²SCAN", "program": "dft", "energy_above_hull_meV_per_atom": 69, "magnetic_order": "ferromagnetic", "kind_of_order_is_decided_in_this_method": false}, "notes_on_the_results": {"notes": ["The valence band comes within 0.02 eV of its top at the zone-boundary point k = (0.5, 0, 0.5) too.", "HSE06 puts the conduction bottom at Γ, so the electrons' masses may differ from these.", "HSE06 puts the valence top at Γ, so the holes' masses may differ from these.", "The gap of these bands, 1.30 eV, is well under HSE06's, 2.91, so their edges may be other states than the real ones, or have other shapes.", "The remaining notes are on the crystal's structure and ground state.", "The magnetic order is undecided, since the lowest states are too close to rank with confidence. The spins lie 7.6 Å or more apart and hardly couple, so they would be paramagnetic at all but the lowest temperatures.", "The gap depends on the order: in r²SCAN and on the same k-points, another state, with opposed spins and no net moment, has a gap that is 0.11 eV wider."], "on_the_method": {"known_error": "We have no test on magnets or on bands as narrow as its electrons' and holes', whose masses depend strongly on the functional, and whose real carriers often hop as small polarons."}}, "run_times": {"this_property": ["r²SCAN single point with band energies, 6 runs (15 atoms, 128 k-points, spin-polarised): from 16 s (bands at 63 k-points) to 2.3 min (bands at 320 k-points) on 16 vCPUs, summing to 6.9 min.", "BoltzTraP2, band interpolation and Boltzmann transport (15 atoms, 8 bands, 250 irreducible k-points): 5 s on 4 vCPUs (Intel Xeon).", "Together these used 1.9 vCPU-hours."]}}